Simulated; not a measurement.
{"material": "amorphous MgO on In₂AsP", "family": "amorphous insulators on silicon, germanium and other cubic channels", "design": {"channel": "In2AsP", "host": "Mg", "guest": null, "share": 0.4, "nitrogen": 0}, "what": "one periodic stack of amorphous MgO and In₂AsP(001), with two interfaces", "formula": "In48Mg95As20O107P20", "method": "A stack is periodic, with two abrupt interfaces on In₂AsP(001), and has no native oxide, interlayer, hydrogen or fixed charge. Both of the channel's faces end in In. The insulator has just enough extra anions to take the electrons of the faces' cut bonds. The channel is an unstrained, ordered cell of eight atoms, and not a random alloy. The insulator was melted and quenched between the faces by the learned potential PET-MAD, with every mass set to 25 u, under restraints that keep the channel whole, its back bonds free of anions, the anions apart and the film unpolarised. Then r²SCAN relaxed it for up to about eight steps at one k-point, with the channel's inner planes held, and lined up the two sides by the potentials at their atoms. The insulator's edges are medians over 6 cells of the glass alone, which PET-MAD quenched and r²SCAN relaxed. They are from PBE0 with 1/ε∞ of exact exchange, in one snapshot of PET-MAD's zero-point and 300 K vibrations. The channel's edges are HSE06's at r²SCAN's lattice, with the valence edge raised as spin–orbit coupling raises r²SCAN's. The code is our DFT code, but for the channel's lattice and spin–orbit shift and the glass's ε∞, which are VASP's.", "check_against_measurements": {"summary": "This method failed its check, against internal photoemission from one group on 12 channels and photoemission from seven groups on silicon. Between channels, a change in the insulator's conduction edge over the channel's valence edge was 0.68 eV off (root mean square), where 0.5 was allowed and predicting no change gives 0.70. A change of insulator was 0.69 eV off for electrons, against 0.64, and 0.87 for holes, against 0.92. Without silica, both were about twice as far off as predicting no change. Against internal photoemission, the conduction edges of insulators other than silica lay 0.5 eV too low on silicon, on average, and 0.5 eV too high on germanium. Barriers for holes were 0.7 eV too high on average, and Al₂O₃'s and HfO₂'s on silicon 0.9 to 2.3 eV too high. Nine of the alloy channels weren't compared, SiGe among them. The channel's gap, which the barrier for electrons subtracts, is unchecked, as are the density, the permittivity and the bonds.", "properties": {}}, "caveats": ["The potential feels no long-range field, and it sets where the ions near the interface end up, and so the interface's dipole. Melting eight pairs again in r²SCAN moved their mean barriers by up to 0.7 eV, and the standard errors leave that out.", "A stack has a gap if r²SCAN gives it over 0.3 eV at its one k-point. The others are averaged in, and the mean is unsound if they are the majority.", "By our own rule, a cell is partly crystallised if its cations' strongest Bragg peak is over half a perfect crystal's. Glassy ones have 0.15 to 0.4 of it, and some lie between.", "The hybrid's gaps of these glasses can miss those of real films by about 2 eV either way. Silica's is 9.9 eV against a measured 8.9 (Afanas'ev and Stesmans, 2000)."], "this_stack": {"electron_barrier_ev": 2.77, "hole_barrier_ev": 2.147, "r2scan_gap_at_one_k_point_ev": 1.41}, "mean_of_all_stacks": {"electron_barrier_ev": 2.542, "hole_barrier_ev": 2.375, "percent_with_a_gap": 100.0}, "partly_crystallised": false, "strongest_bragg_peak_of_the_cations": 0.223, "mean_atom_of_the_channel_faces": {"bonds_to_insulator_anions": 2.125, "bonds_to_insulator_cations": 0.812, "bonds_along_the_face": 0.0, "share_with_under_four_bonds": 0.0}, "largest_force_left_ev_angstrom": 0.118, "quench_ps": 13.8, "structure_from_learned_potential": {"lattice_angstrom": [[12.012, 0.0, 0.0], [0.0, 12.012, 0.0], [0.0, 0.0, 34.336]], "sites_fractional": [["In", 0.0305, 0.0207, 0.4352], ["In", 0.2542, 0.2622, 0.4406], ["In", 0.0097, 0.5001, 0.4353], ["In", 0.2174, 0.7231, 0.4318], ["In", 0.5134, 0.9955, 0.4457], ["In", 0.7842, 0.3055, 0.434], ["In", 0.4823, 0.5156, 0.4432], ["In", 0.7714, 0.8093, 0.4362], ["P", 0.1285, 0.3734, 0.3919], ["As", 0.3853, 0.1272, 0.4003], ["P", 0.1267, 0.877, 0.3916], ["As", 0.3756, 0.6312, 0.3913], ["P", 0.6247, 0.3987, 0.3982], ["As", 0.887, 0.1441, 0.3941], ["P", 0.6235, 0.8873, 0.3931], ["As", 0.8782, 0.6427, 0.3971], ["In", 0.0107, 0.2556, 0.347], ["In", 0.2551, 0.0057, 0.3513], ["In", 0.0049, 0.7522, 0.3485], ["In", 0.2473, 0.5011, 0.3489], ["In", 0.5103, 0.2559, 0.353], ["In", 0.7531, 0.0111, 0.3503], ["In", 0.5097, 0.755, 0.349], ["In", 0.7517, 0.5123, 0.3515], ["P", 0.125, 0.125, 0.3061], ["As", 0.375, 0.375, 0.3061], ["P", 0.125, 0.625, 0.3061], ["As", 0.375, 0.875, 0.3061], ["P", 0.625, 0.125, 0.3061], ["As", 0.875, 0.375, 0.3061], ["P", 0.625, 0.625, 0.3061], ["As", 0.875, 0.875, 0.3061], ["In", 0.004, 0.0, 0.2624], ["In", 0.246, 0.25, 0.2624], ["In", 0.004, 0.5, 0.2624], ["In", 0.246, 0.75, 0.2624], ["In", 0.504, 0.0, 0.2624], ["In", 0.746, 0.25, 0.2624], ["In", 0.504, 0.5, 0.2624], ["In", 0.746, 0.75, 0.2624], ["P", 0.125, 0.375, 0.2186], ["As", 0.375, 0.125, 0.2186], ["P", 0.125, 0.875, 0.2186], ["As", 0.375, 0.625, 0.2186], ["P", 0.625, 0.375, 0.2186], ["As", 0.875, 0.125, 0.2186], ["P", 0.625, 0.875, 0.2186], ["As", 0.875, 0.625, 0.2186], ["In", 0.004, 0.25, 0.1749], ["In", 0.246, 0.0, 0.1749], ["In", 0.004, 0.75, 0.1749], ["In", 0.246, 0.5, 0.1749], ["In", 0.504, 0.25, 0.1749], ["In", 0.746, 0.0, 0.1749], ["In", 0.504, 0.75, 0.1749], ["In", 0.746, 0.5, 0.1749], ["P", 0.125, 0.125, 0.1312], ["As", 0.375, 0.375, 0.1312], ["P", 0.125, 0.625, 0.1312], ["As", 0.375, 0.875, 0.1312], ["P", 0.625, 0.125, 0.1312], ["As", 0.875, 0.375, 0.1312], ["P", 0.625, 0.625, 0.1312], ["As", 0.875, 0.875, 0.1312], ["In", 0.9938, 0.0109, 0.0881], ["In", 0.2475, 0.249, 0.0858], ["In", 0.0136, 0.4958, 0.0848], ["In", 0.2464, 0.749, 0.0886], ["In", 0.5022, 0.0008, 0.0876], ["In", 0.754, 0.2413, 0.0884], ["In", 0.5076, 0.4986, 0.0878], ["In", 0.7492, 0.7444, 0.0877], ["P", 0.1453, 0.378, 0.0368], ["As", 0.3609, 0.1061, 0.0409], ["P", 0.1084, 0.8685, 0.0483], ["As", 0.3871, 0.6394, 0.0452], ["P", 0.6358, 0.3693, 0.0473], ["As", 0.8869, 0.14, 0.0363], ["P", 0.6384, 0.8875, 0.0454], ["As", 0.8794, 0.6231, 0.0421], ["In", 0.0294, 0.2613, 0.9838], ["In", 0.1899, 0.9987, 0.999], ["In", 0.9827, 0.7802, 0.9969], ["In", 0.2921, 0.5005, 0.9978], ["In", 0.4899, 0.2547, 0.0084], ["In", 0.7605, 0.9964, 0.9968], ["In", 0.5281, 0.761, 0.0034], ["In", 0.8155, 0.4425, 0.0036], ["O", 0.7647, 0.7617, 0.4937], ["O", 0.8384, 0.8589, 0.9721], ["Mg", 0.5775, 0.9364, 0.6102], ["O", 0.0841, 0.213, 0.5599], ["Mg", 0.4215, 0.5176, 0.6369], ["Mg", 0.2507, 0.946, 0.4952], ["Mg", 0.1124, 0.4895, 0.6252], ["Mg", 0.4824, 0.7605, 0.6884], ["Mg", 0.4781, 0.0527, 0.7014], ["Mg", 0.9604, 0.6929, 0.5707], ["Mg", 0.0981, 0.7247, 0.6373], ["Mg", 0.5878, 0.4711, 0.97], ["Mg", 0.9235, 0.8252, 0.9174], ["Mg", 0.6559, 0.265, 0.843], ["Mg", 0.2872, 0.5731, 0.8859], ["Mg", 0.3814, 0.2006, 0.8642], ["Mg", 0.4446, 0.415, 0.7968], ["Mg", 0.823, 0.1136, 0.6455], ["O", 0.2951, 0.2294, 0.6166], ["O", 0.8796, 0.9682, 0.6738], ["O", 0.1455, 0.5077, 0.5366], ["O", 0.0414, 0.8043, 0.878], ["Mg", 0.9805, 0.4323, 0.826], ["Mg", 0.779, 0.3674, 0.5159], ["O", 0.4916, 0.8342, 0.6397], ["Mg", 0.4616, 0.3329, 0.516], ["Mg", 0.8272, 0.4396, 0.7408], ["O", 0.3508, 0.7919, 0.7274], ["O", 0.9614, 0.4178, 0.972], ["Mg", 0.8848, 0.1951, 0.785], ["Mg", 0.0853, 0.3279, 0.7647], ["O", 0.1342, 0.8825, 0.6278], ["O", 0.8843, 0.9379, 0.4562], ["O", 0.7183, 0.2185, 0.7928], ["Mg", 0.0566, 0.3657, 0.5336], ["Mg", 0.4459, 0.6709, 0.7594], ["O", 0.1242, 0.3969, 0.7152], ["Mg", 0.4199, 0.2676, 0.652], ["O", 0.1676, 0.0764, 0.4686], ["Mg", 0.1246, 0.6634, 0.5134], ["O", 0.1205, 0.5269, 0.8921], ["O", 0.6007, 0.4092, 0.8225], ["Mg", 0.2233, 0.6943, 0.7213], ["O", 0.7459, 0.7009, 0.6646], ["O", 0.3829, 0.3821, 0.464], ["O", 0.8925, 0.0055, 0.5307], ["O", 0.2043, 0.6764, 0.8296], ["O", 0.7486, 0.2504, 0.6162], ["Mg", 0.9818, 0.5279, 0.93], ["Mg", 0.3973, 0.7559, 0.5063], ["O", 0.0664, 0.166, 0.7547], ["O", 0.9632, 0.1018, 0.8259], ["Mg", 0.0121, 0.3148, 0.6815], ["Mg", 0.2102, 0.8503, 0.5784], ["O", 0.5716, 0.9153, 0.8843], ["Mg", 0.2685, 0.4663, 0.7043], ["O", 0.2999, 0.8622, 0.8768], ["Mg", 0.9082, 0.6827, 0.7797], ["Mg", 0.0278, 0.0531, 0.9288], ["O", 0.5539, 0.4598, 0.9123], ["Mg", 0.9882, 0.952, 0.854], ["Mg", 0.3476, 0.7525, 0.8405], ["O", 0.3344, 0.5421, 0.9397], ["O", 0.6186, 0.4001, 0.5327], ["Mg", 0.1115, 0.165, 0.8425], ["Mg", 0.6819, 0.0805, 0.7697], ["Mg", 0.6116, 0.1534, 0.6136], ["O", 0.5134, 0.6009, 0.6747], ["Mg", 0.9295, 0.2531, 0.5921], ["Mg", 0.7219, 0.7001, 0.7225], ["Mg", 0.7688, 0.3475, 0.6675], ["Mg", 0.2011, 0.1736, 0.5208], ["Mg", 0.333, 0.3591, 0.5813], ["Mg", 0.6554, 0.5516, 0.794], ["Mg", 0.4777, 0.7458, 0.5925], ["O", 0.1967, 0.9299, 0.7968], ["Mg", 0.5749, 0.7634, 0.8549], ["Mg", 0.4232, 0.9006, 0.9103], ["O", 0.9344, 0.1857, 0.9383], ["O", 0.7645, 0.2723, 0.8856], ["O", 0.9472, 0.0836, 0.6059], ["O", 0.4396, 0.8023, 0.955], ["Mg", 0.5338, 0.4719, 0.7093], ["Mg", 0.1769, 0.0917, 0.7144], ["O", 0.5302, 0.5881, 0.5947], ["Mg", 0.4011, 0.1537, 0.582], ["O", 0.464, 0.2731, 0.771], ["O", 0.4927, 0.6247, 0.4903], ["O", 0.039, 0.3424, 0.6261], ["O", 0.2705, 0.1575, 0.8255], ["Mg", 0.9105, 0.1999, 0.8777], ["Mg", 0.2712, 0.9975, 0.8451], ["Mg", 0.3232, 0.9243, 0.7605], ["O", 0.4043, 0.4052, 0.681], ["O", 0.4981, 0.3069, 0.601], ["O", 0.3318, 0.0658, 0.7289], ["O", 0.185, 0.9892, 0.545], ["O", 0.6851, 0.0685, 0.9453], ["Mg", 0.5245, 0.5272, 0.8607], ["Mg", 0.6426, 0.3773, 0.5919], ["O", 0.6097, 0.9977, 0.7282], ["O", 0.2753, 0.4893, 0.6125], ["O", 0.9712, 0.868, 0.8029], ["O", 0.6751, 0.9519, 0.8064], ["O", 0.739, 0.475, 0.6282], ["O", 0.6144, 0.6359, 0.968], ["O", 0.9759, 0.7146, 0.5123], ["O", 0.0317, 0.2992, 0.8625], ["O", 0.8913, 0.984, 0.8987], ["Mg", 0.0659, 0.6529, 0.8616], ["Mg", 0.0357, 0.0539, 0.5569], ["O", 0.5776, 0.7566, 0.7348], ["O", 0.4199, 0.9212, 0.4918], ["Mg", 0.7618, 0.949, 0.7132], ["O", 0.9228, 0.3577, 0.7784], ["O", 0.8725, 0.224, 0.6861], ["Mg", 0.9549, 0.0975, 0.7123], ["Mg", 0.05, 0.5511, 0.7125], ["O", 0.591, 0.8324, 0.5624], ["Mg", 0.5504, 0.0126, 0.8388], ["O", 0.8, 0.6019, 0.5522], ["O", 0.0938, 0.9131, 0.9551], ["Mg", 0.5574, 0.8794, 0.7719], ["Mg", 0.5457, 0.9631, 0.53], ["O", 0.7837, 0.5879, 0.7604], ["O", 0.4379, 0.9976, 0.7972], ["O", 0.1565, 0.1405, 0.9645], ["Mg", 0.8585, 0.492, 0.5876], ["Mg", 0.8259, 0.9177, 0.7884], ["Mg", 0.3735, 0.1439, 0.7792], ["O", 0.2946, 0.3023, 0.8987], ["Mg", 0.7187, 0.4188, 0.9069], ["Mg", 0.2977, 0.1718, 0.9351], ["O", 0.2363, 0.7794, 0.4885], ["Mg", 0.5371, 0.1113, 0.9174], ["O", 0.5218, 0.5241, 0.7629], ["O", 0.0622, 0.6958, 0.75], ["O", 0.8408, 0.052, 0.7532], ["Mg", 0.9822, 0.826, 0.7176], ["O", 0.9142, 0.4735, 0.6939], ["O", 0.0915, 0.1423, 0.6698], ["O", 0.1633, 0.3145, 0.4892], ["O", 0.4419, 0.4129, 0.9883], ["O", 0.9744, 0.5788, 0.6134], ["Mg", 0.6182, 0.3194, 0.7657], ["Mg", 0.7916, 0.0669, 0.4893], ["Mg", 0.2392, 0.5391, 0.8009], ["Mg", 0.2548, 0.452, 0.498], ["O", 0.069, 0.9634, 0.7216], ["Mg", 0.6395, 0.6057, 0.638], ["O", 0.3766, 0.062, 0.9025], ["O", 0.542, 0.164, 0.8619], ["O", 0.3461, 0.7405, 0.5608], ["Mg", 0.9034, 0.8567, 0.5064], ["O", 0.9355, 0.601, 0.8309], ["O", 0.8274, 0.8154, 0.7424], ["Mg", 0.1729, 0.3816, 0.8676], ["O", 0.4402, 0.6679, 0.8792], ["Mg", 0.803, 0.6399, 0.8652], ["Mg", 0.5227, 0.5401, 0.5396], ["O", 0.2959, 0.5697, 0.7492], ["O", 0.6804, 0.3861, 0.7174], ["Mg", 0.8309, 0.9788, 0.5822], ["Mg", 0.7302, 0.9348, 0.9053], ["O", 0.851, 0.8168, 0.5857], ["O", 0.7828, 0.2288, 0.4862], ["O", 0.1484, 0.5812, 0.4598], ["O", 0.7731, 0.7744, 0.8976], ["Mg", 0.4129, 0.3827, 0.9295], ["Mg", 0.8487, 0.6158, 0.4988], ["Mg", 0.7255, 0.7482, 0.5517], ["Mg", 0.0536, 0.0085, 0.7781], ["O", 0.3581, 0.4844, 0.8397], ["Mg", 0.2623, 0.5932, 0.569], ["O", 0.1682, 0.6035, 0.6756], ["O", 0.1239, 0.0321, 0.8793], ["O", 0.1385, 0.4186, 0.8091], ["Mg", 0.7721, 0.6762, 0.9443], ["O", 0.5112, 0.138, 0.6578], ["Mg", 0.1625, 0.8804, 0.9035], ["O", 0.458, 0.2213, 0.9499], ["O", 0.6376, 0.0159, 0.4862], ["O", 0.8671, 0.4579, 0.471], ["O", 0.3512, 0.2271, 0.5352], ["O", 0.3756, 0.4654, 0.539], ["Mg", 0.8451, 0.8199, 0.6443], ["Mg", 0.7714, 0.2143, 0.9407], ["O", 0.655, 0.6272, 0.8434], ["Mg", 0.1389, 0.213, 0.6195], ["O", 0.4729, 0.7689, 0.8065], ["O", 0.9667, 0.737, 0.671], ["Mg", 0.4656, 0.6495, 0.9339], ["O", 0.9554, 0.683, 0.9483], ["Mg", 0.876, 0.5976, 0.6591], ["O", 0.5235, 0.0567, 0.5755], ["O", 0.8986, 0.3688, 0.5538], ["O", 0.1292, 0.7061, 0.5763], ["Mg", 0.0404, 0.9932, 0.6496], ["O", 0.7152, 0.3624, 0.962], ["O", 0.8209, 0.5413, 0.9104], ["O", 0.7141, 0.0155, 0.6195], ["Mg", 0.1166, 0.7892, 0.799]]}, "structure_after_r2scan": {"lattice_angstrom": [[12.012, 0.0, 0.0], [0.0, 12.012, 0.0], [0.0, 0.0, 34.336]], "sites_fractional": [["In", 0.0159, 0.006, 0.438], ["In", 0.2562, 0.2831, 0.432], ["In", 0.0157, 0.4992, 0.4338], ["In", 0.2179, 0.7242, 0.4335], ["In", 0.5035, 0.9868, 0.447], ["In", 0.7949, 0.3083, 0.4372], ["In", 0.4832, 0.5117, 0.4437], ["In", 0.7574, 0.7967, 0.4351], ["P", 0.1264, 0.3826, 0.3859], ["As", 0.3798, 0.1246, 0.4011], ["P", 0.1239, 0.8753, 0.3926], ["As", 0.3774, 0.6337, 0.3928], ["P", 0.6272, 0.3935, 0.4001], ["As", 0.8869, 0.1424, 0.396], ["P", 0.6167, 0.8884, 0.3923], ["As", 0.8758, 0.6384, 0.3968], ["In", 0.0071, 0.251, 0.3469], ["In", 0.2521, 0.0038, 0.3517], ["In", 0.0033, 0.7507, 0.3491], ["In", 0.2538, 0.5093, 0.3476], ["In", 0.5098, 0.254, 0.3541], ["In", 0.7531, 0.0112, 0.3514], ["In", 0.5081, 0.7538, 0.3488], ["In", 0.7492, 0.5083, 0.3519], ["P", 0.125, 0.125, 0.3061], ["As", 0.375, 0.375, 0.3061], ["P", 0.125, 0.625, 0.3061], ["As", 0.375, 0.875, 0.3061], ["P", 0.625, 0.125, 0.3061], ["As", 0.875, 0.375, 0.3061], ["P", 0.625, 0.625, 0.3061], ["As", 0.875, 0.875, 0.3061], ["In", 0.004, 0.0, 0.2624], ["In", 0.246, 0.25, 0.2624], ["In", 0.004, 0.5, 0.2624], ["In", 0.246, 0.75, 0.2624], ["In", 0.504, 0.0, 0.2624], ["In", 0.746, 0.25, 0.2624], ["In", 0.504, 0.5, 0.2624], ["In", 0.746, 0.75, 0.2624], ["P", 0.125, 0.375, 0.2186], ["As", 0.375, 0.125, 0.2186], ["P", 0.125, 0.875, 0.2186], ["As", 0.375, 0.625, 0.2186], ["P", 0.625, 0.375, 0.2186], ["As", 0.875, 0.125, 0.2186], ["P", 0.625, 0.875, 0.2186], ["As", 0.875, 0.625, 0.2186], ["In", 0.004, 0.25, 0.1749], ["In", 0.246, 0.0, 0.1749], ["In", 0.004, 0.75, 0.1749], ["In", 0.246, 0.5, 0.1749], ["In", 0.504, 0.25, 0.1749], ["In", 0.746, 0.0, 0.1749], ["In", 0.504, 0.75, 0.1749], ["In", 0.746, 0.5, 0.1749], ["P", 0.125, 0.125, 0.1312], ["As", 0.375, 0.375, 0.1312], ["P", 0.125, 0.625, 0.1312], ["As", 0.375, 0.875, 0.1312], ["P", 0.625, 0.125, 0.1312], ["As", 0.875, 0.375, 0.1312], ["P", 0.625, 0.625, 0.1312], ["As", 0.875, 0.875, 0.1312], ["In", 0.9963, 0.0072, 0.0874], ["In", 0.2469, 0.2477, 0.0849], ["In", 0.0127, 0.4952, 0.0842], ["In", 0.2474, 0.7478, 0.0887], ["In", 0.501, 0.0009, 0.0868], ["In", 0.7549, 0.2397, 0.0884], ["In", 0.5071, 0.4984, 0.0876], ["In", 0.7503, 0.7425, 0.0868], ["P", 0.1366, 0.3716, 0.0369], ["As", 0.3558, 0.1001, 0.0402], ["P", 0.1071, 0.8612, 0.0481], ["As", 0.3833, 0.6348, 0.0454], ["P", 0.6326, 0.3655, 0.0479], ["As", 0.8817, 0.1319, 0.0367], ["P", 0.6337, 0.8819, 0.0453], ["As", 0.8747, 0.6161, 0.0412], ["In", 0.0145, 0.249, 0.9839], ["In", 0.1836, 0.9882, 0.9974], ["In", 0.98, 0.7723, 0.9959], ["In", 0.2834, 0.4937, 0.9994], ["In", 0.4872, 0.2497, 0.0092], ["In", 0.755, 0.9882, 0.9959], ["In", 0.5223, 0.7547, 0.0028], ["In", 0.8052, 0.4341, 0.0032], ["O", 0.7499, 0.7437, 0.4918], ["O", 0.8362, 0.8522, 0.9735], ["Mg", 0.5564, 0.9211, 0.6085], ["O", 0.0644, 0.2085, 0.5511], ["Mg", 0.4026, 0.4777, 0.636], ["Mg", 0.2406, 0.9349, 0.5017], ["Mg", 0.0935, 0.4716, 0.6267], ["Mg", 0.4607, 0.7391, 0.6876], ["Mg", 0.4563, 0.0396, 0.7011], ["Mg", 0.9427, 0.6749, 0.5688], ["Mg", 0.0716, 0.7024, 0.6372], ["Mg", 0.5774, 0.4628, 0.9707], ["Mg", 0.9083, 0.8132, 0.9178], ["Mg", 0.6337, 0.2469, 0.8437], ["Mg", 0.2708, 0.5552, 0.8871], ["Mg", 0.3595, 0.1789, 0.8673], ["Mg", 0.426, 0.3964, 0.7994], ["Mg", 0.7965, 0.1057, 0.6405], ["O", 0.2758, 0.1988, 0.6135], ["O", 0.8505, 0.9555, 0.6694], ["O", 0.1239, 0.4973, 0.5323], ["O", 0.0254, 0.7903, 0.8787], ["Mg", 0.961, 0.4155, 0.8263], ["Mg", 0.7441, 0.3293, 0.523], ["O", 0.4791, 0.8139, 0.6391], ["Mg", 0.4377, 0.3178, 0.5143], ["Mg", 0.8045, 0.4251, 0.7406], ["O", 0.3299, 0.7766, 0.7266], ["O", 0.9513, 0.4076, 0.9729], ["Mg", 0.8631, 0.1788, 0.7842], ["Mg", 0.0619, 0.3128, 0.7643], ["O", 0.1156, 0.8588, 0.631], ["O", 0.8668, 0.925, 0.4549], ["O", 0.6969, 0.2003, 0.7935], ["Mg", 0.0292, 0.3628, 0.5268], ["Mg", 0.4236, 0.6518, 0.7594], ["O", 0.0972, 0.3828, 0.7151], ["Mg", 0.3927, 0.2466, 0.6516], ["O", 0.1271, 0.0442, 0.4821], ["Mg", 0.114, 0.6581, 0.5138], ["O", 0.1049, 0.5118, 0.8922], ["O", 0.5821, 0.395, 0.8253], ["Mg", 0.2028, 0.678, 0.7201], ["O", 0.7218, 0.6869, 0.6648], ["O", 0.3757, 0.3819, 0.4619], ["O", 0.887, 0.9892, 0.5287], ["O", 0.1842, 0.6638, 0.8285], ["O", 0.7069, 0.2431, 0.6153], ["Mg", 0.9686, 0.5153, 0.9298], ["Mg", 0.3897, 0.7461, 0.5095], ["O", 0.0399, 0.1505, 0.755], ["O", 0.9396, 0.0832, 0.8251], ["Mg", 0.9816, 0.3065, 0.6812], ["Mg", 0.2007, 0.8283, 0.5837], ["O", 0.5541, 0.899, 0.8841], ["Mg", 0.2426, 0.4505, 0.7054], ["O", 0.2862, 0.8548, 0.8746], ["Mg", 0.8874, 0.6678, 0.7809], ["Mg", 0.013, 0.0407, 0.928], ["O", 0.539, 0.4548, 0.9138], ["Mg", 0.9676, 0.9351, 0.8535], ["Mg", 0.3281, 0.7365, 0.8405], ["O", 0.3204, 0.53, 0.9411], ["O", 0.5906, 0.3771, 0.5341], ["Mg", 0.0898, 0.1472, 0.8408], ["Mg", 0.6592, 0.0637, 0.7693], ["Mg", 0.5782, 0.1385, 0.6104], ["O", 0.4857, 0.5758, 0.6735], ["Mg", 0.9315, 0.2389, 0.5873], ["Mg", 0.7015, 0.6838, 0.7226], ["Mg", 0.7388, 0.3307, 0.667], ["Mg", 0.1793, 0.1834, 0.5115], ["Mg", 0.3143, 0.3338, 0.5807], ["Mg", 0.6348, 0.5372, 0.7944], ["Mg", 0.4641, 0.7242, 0.5927], ["O", 0.1688, 0.9159, 0.7934], ["Mg", 0.5539, 0.7497, 0.8538], ["Mg", 0.4063, 0.8878, 0.9109], ["O", 0.9184, 0.1715, 0.9392], ["O", 0.745, 0.2563, 0.8859], ["O", 0.9376, 0.0742, 0.6028], ["O", 0.4274, 0.7882, 0.9553], ["Mg", 0.504, 0.4505, 0.7106], ["Mg", 0.1509, 0.0746, 0.7161], ["O", 0.5261, 0.5725, 0.5926], ["Mg", 0.3282, 0.0908, 0.574], ["O", 0.4472, 0.2544, 0.7741], ["O", 0.4811, 0.614, 0.4919], ["O", 0.0234, 0.3234, 0.6261], ["O", 0.251, 0.1432, 0.8268], ["Mg", 0.8903, 0.18, 0.8768], ["Mg", 0.2525, 0.9786, 0.8385], ["Mg", 0.2991, 0.9093, 0.7584], ["O", 0.3729, 0.3783, 0.6849], ["O", 0.4633, 0.3374, 0.6096], ["O", 0.309, 0.0528, 0.7289], ["O", 0.2019, 0.9796, 0.5557], ["O", 0.6713, 0.0554, 0.9458], ["Mg", 0.5069, 0.515, 0.8612], ["Mg", 0.6125, 0.3774, 0.5956], ["O", 0.585, 0.9794, 0.7284], ["O", 0.2512, 0.4657, 0.6116], ["O", 0.9451, 0.8463, 0.8032], ["O", 0.6507, 0.9336, 0.8058], ["O", 0.7245, 0.4669, 0.6294], ["O", 0.6059, 0.6264, 0.9694], ["O", 0.9634, 0.7009, 0.5094], ["O", 0.0131, 0.2807, 0.8628], ["O", 0.8732, 0.9722, 0.8987], ["Mg", 0.0494, 0.6389, 0.8615], ["Mg", 0.0341, 0.0446, 0.5513], ["O", 0.5549, 0.7344, 0.7343], ["O", 0.4076, 0.9117, 0.4917], ["Mg", 0.7388, 0.9334, 0.7114], ["O", 0.8996, 0.3425, 0.7787], ["O", 0.8466, 0.2094, 0.6832], ["Mg", 0.9284, 0.0834, 0.7096], ["Mg", 0.0242, 0.5381, 0.7118], ["O", 0.5691, 0.8157, 0.5598], ["Mg", 0.5278, 0.9954, 0.8386], ["O", 0.7897, 0.5873, 0.5502], ["O", 0.0845, 0.9026, 0.9547], ["Mg", 0.5348, 0.8591, 0.7706], ["Mg", 0.5304, 0.953, 0.5306], ["O", 0.7635, 0.5729, 0.7611], ["O", 0.4063, 0.9798, 0.7994], ["O", 0.1439, 0.1326, 0.9662], ["Mg", 0.8392, 0.4768, 0.5871], ["Mg", 0.8015, 0.9004, 0.7873], ["Mg", 0.3515, 0.1296, 0.7796], ["O", 0.2807, 0.2892, 0.9012], ["Mg", 0.7018, 0.4058, 0.9061], ["Mg", 0.2888, 0.1659, 0.9402], ["O", 0.2269, 0.7724, 0.491], ["Mg", 0.5223, 0.099, 0.9199], ["O", 0.4998, 0.5046, 0.7644], ["O", 0.0395, 0.6798, 0.7494], ["O", 0.8173, 0.0353, 0.7519], ["Mg", 0.959, 0.8055, 0.7171], ["O", 0.8903, 0.4567, 0.6936], ["O", 0.0685, 0.1226, 0.6711], ["O", 0.1493, 0.3154, 0.4793], ["O", 0.4328, 0.4068, 0.9907], ["O", 0.9567, 0.5627, 0.613], ["Mg", 0.5989, 0.303, 0.7662], ["Mg", 0.781, 0.0525, 0.4886], ["Mg", 0.2187, 0.5232, 0.8011], ["Mg", 0.2398, 0.4507, 0.4952], ["O", 0.0385, 0.9466, 0.7203], ["Mg", 0.6162, 0.5907, 0.6397], ["O", 0.3632, 0.0479, 0.9117], ["O", 0.5205, 0.1448, 0.8635], ["O", 0.3301, 0.7183, 0.5624], ["Mg", 0.8865, 0.8403, 0.5053], ["O", 0.9173, 0.5849, 0.8318], ["O", 0.8042, 0.8008, 0.7412], ["Mg", 0.1568, 0.3633, 0.8673], ["O", 0.4206, 0.6542, 0.8796], ["Mg", 0.786, 0.627, 0.8659], ["Mg", 0.4997, 0.5219, 0.54], ["O", 0.2739, 0.5559, 0.7493], ["O", 0.6566, 0.3701, 0.7177], ["Mg", 0.8235, 0.9647, 0.5804], ["Mg", 0.7125, 0.9212, 0.904], ["O", 0.8335, 0.8008, 0.584], ["O", 0.7709, 0.2148, 0.4856], ["O", 0.1532, 0.5773, 0.4587], ["O", 0.7591, 0.7613, 0.8995], ["Mg", 0.4008, 0.3734, 0.9306], ["Mg", 0.8396, 0.5983, 0.4972], ["Mg", 0.7056, 0.7296, 0.5504], ["Mg", 0.0216, 0.9916, 0.7765], ["O", 0.3372, 0.4687, 0.8409], ["Mg", 0.2428, 0.5709, 0.5689], ["O", 0.1448, 0.585, 0.6753], ["O", 0.1035, 0.0174, 0.8779], ["O", 0.1183, 0.4015, 0.8089], ["Mg", 0.7609, 0.6614, 0.945], ["O", 0.4933, 0.1246, 0.658], ["Mg", 0.148, 0.871, 0.9015], ["O", 0.4533, 0.2189, 0.9511], ["O", 0.6257, 0.0062, 0.488], ["O", 0.88, 0.4444, 0.4686], ["O", 0.3286, 0.2096, 0.5323], ["O", 0.3528, 0.4488, 0.538], ["Mg", 0.8229, 0.8017, 0.6432], ["Mg", 0.756, 0.2025, 0.9407], ["O", 0.6381, 0.615, 0.8438], ["Mg", 0.123, 0.1951, 0.6247], ["O", 0.4532, 0.7506, 0.8062], ["O", 0.9412, 0.7169, 0.6709], ["Mg", 0.453, 0.6358, 0.9341], ["O", 0.9428, 0.6704, 0.9491], ["Mg", 0.8491, 0.5773, 0.6578], ["O", 0.4823, 0.0391, 0.5757], ["O", 0.8774, 0.3546, 0.5528], ["O", 0.1109, 0.6915, 0.575], ["Mg", 0.0204, 0.9738, 0.65], ["O", 0.7032, 0.3519, 0.9622], ["O", 0.8062, 0.5273, 0.9114], ["O", 0.6927, 0.0085, 0.6104], ["Mg", 0.0943, 0.7727, 0.7971]]}, "definitions": "The barrier for holes is the channel's valence edge less the insulator's, and that for electrons is the insulator's conduction edge less the channel's. By our own rule, the glass's valence edge passes over one filled level for every 20 anions, which in oxides usually puts it 0.2 to 0.7 eV under the highest, and with nitrogen can put it further. Its conduction edge passes over up to as many empty levels that are spread over fewer than ten atoms.", "run_times": ["r²SCAN and HSE06 on the channel's crystal in our DFT code (8 atoms): 118 s on 16 vCPUs (AMD EPYC).", "melt, quench and vibrations of the glass with PET-MAD, 6 runs (132 atoms): 2,167 to 2,276 s each on 4 vCPUs (AMD EPYC).", "r²SCAN relaxation of the glass in our DFT code, 6 runs (132 atoms): 111 to 925 s each on 16 vCPUs (AMD EPYC, Intel Xeon).", "levels of the glass in our DFT code, once with HSE06 and twice with dielectric-dependent PBE0, 6 runs (132 atoms): 323 to 548 s each on 16 vCPUs (AMD EPYC).", "melt and quench of the insulator on the channel with PET-MAD, 10 runs (290 atoms): 1,223 to 3,472 s each on 16 vCPUs (AMD EPYC).", "r²SCAN relaxation of the stack in our DFT code, 10 runs (290 atoms): 247 to 987 s each on 16 vCPUs (AMD EPYC, Intel Xeon)."]}